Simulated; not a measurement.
{"formula": "BaMg2Ag4Al", "space_group": "R-3m", "property": "relaxed structure and formation energy", "method": {"name": "r²SCAN", "program": "dft", "known_error": "On alloys and other crystals with few anions or none in our tests, it missed measured formation enthalpies by 0.05 eV per atom and volumes by 1.5% on average. Its competing phases and elements may have used any of our builds. Put on one zero, their energies agreed within 0.13 meV per atom in nine of ten, but about one magnetic run in fifty ended in another state."}, "notes": ["A learned potential took the relaxation's first steps, and DFT finished it. No distortion of lower symmetry was looked for, except any that an order of spins or orbitals brings, so the crystal may be unstable against one.", "The hull is built from a list of measured and predicted phases of these elements, in the same method. Most of those were relaxed by a learned potential and then loosely by DFT, which in a few left the potential's cell as it was.", "In our tests the cohesive energies of 22 transition metals missed by 0.4 eV per atom on average, and a compound carries its elements' errors in proportion.", "The states at the Fermi level are averaged over about 0.1 eV.", "A label such as Ag1 counts that element's sites, in the structure's order.", "The formation energy is relative to bcc Ba, hcp Mg, fcc Ag and fcc Al.", "Our list of phases has no other structure of this formula, so none was compared."], "structure": {"cell": {"a": 4.601, "c": 29.902}, "sites": [["Ba", "3a", 0, 0, 0], ["Mg", "6c", 0, 0, 0.2318], ["Ag", "6c", 0, 0, 0.1366], ["Ag", "6c", 0, 0, 0.4117], ["Al", "3b", 0, 0, 0.5]], "relaxed_in": "r²SCAN", "before_relaxation": {"source": "a calculated one from the Alexandria database", "space_group": "R-3m", "cell": {"a": 4.647, "c": 29.941}, "sites": [["Ba", "3a", 0, 0, 0], ["Mg", "6c", 0, 0, 0.2322], ["Ag", "6c", 0, 0, 0.1366], ["Ag", "6c", 0, 0, 0.4107], ["Al", "3b", 0, 0, 0.5]]}}, "values": {"formation_energy_eV_per_atom": -0.144, "energy_above_hull_meV_per_atom": 111, "cohesive_energy_eV_per_atom": 2.71, "band_gap_eV": 0.0, "states_at_fermi_level_per_eV_per_atom": 0.53, "unenhanced_sommerfeld_coefficient_mJ_per_K2_per_mol_of_atoms": 1.26, "density_g_per_cm3": 5.85, "volume_Å3_per_atom": 22.85, "magnetic_order": "none", "dimensions_of_bonding": 3, "is_polar": false, "nearest_neighbours_Å": {"Ag–Al": 2.64, "Mg–Ag": 2.75, "Ba–Ag": 3.54}, "neighbours": {"Ba": "6 Ag at 3.54 Å and 6 Mg at 4.04 Å", "Mg": "7 Ag (3 at 2.75, 1 at 2.84 and 3 at 2.86 Å), 3 Al at 3.29 Å and 3 Ba at 4.04 Å", "Ag1": "3 Al at 2.80 Å, 4 Mg (1 at 2.84 and 3 at 2.86 Å) and 6 Ag (3 at 3.18 and 3 at 3.21 Å)", "Ag2": "1 Al at 2.64 Å, 3 Mg at 2.75 Å, 3 Ag at 3.18 Å and 3 Ba at 3.54 Å", "Al": "8 Ag (2 at 2.64 and 6 at 2.80 Å) [cube]"}, "lowest_mixture_of_other_formulas": [{"formula": "MgAg", "space_group": "Pm-3m", "share_of_atoms": 0.5, "formation_energy_eV_per_atom": -0.211, "structure_is_from": "the Materials Project"}, {"formula": "Ba2Ag5Al5", "space_group": "Amm2", "share_of_atoms": 0.263, "formation_energy_eV_per_atom": -0.306, "structure_is_from": "the Materials Project"}, {"formula": "BaAg2", "space_group": "P6/mmm", "share_of_atoms": 0.211, "formation_energy_eV_per_atom": -0.291, "structure_is_from": "the Materials Project"}, {"formula": "Ba7Al10", "space_group": "R-3m", "share_of_atoms": 0.027, "formation_energy_eV_per_atom": -0.299, "structure_is_from": "the Materials Project"}], "energy_above_that_mixture_meV_per_atom": 111}, "notes_on_the_results": {"notes": ["The BaAg₂ in the mixture lies 7 meV per atom below a measured form, which is in space group Imma (COD 2009180).", "No lower state came from starting with parallel spins."]}, "run_times": {"relaxation_and_ground_state": ["The learned potential PET-MAD, first guess at the structure, which DFT may not use (8 atoms): 11 s on 4 vCPUs (AMD EPYC).", "r²SCAN single point, 5 runs (8 atoms): from 10 s (242 k-points, light settings) to 23 s (242 k-points, spin-polarised, light settings) on 4 vCPUs (Intel Xeon), summing to 82 s.", "r²SCAN relaxation, 2 runs (8 atoms): 5 s (256 k-points, 5 steps) and 12 s (578 k-points, 4 steps) on 16 vCPUs.", "r²SCAN single point with band energies (8 atoms, 338 k-points, bands at 154 k-points): 9 s on 16 vCPUs (AMD EPYC).", "Together these used 13 vCPU-minutes."]}}